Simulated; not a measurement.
{"formula": "Rb2OsCl4F2", "space_group": "I4/mmm", "property": "magnetocrystalline anisotropy and orbital moments", "method": {"name": "r²SCAN with spin–orbit coupling", "program": "dft", "known_error": "Our tests hardly cover such a crystal, and so don't give its error."}, "notes": ["In the calculated order, spins are opposed in all of the Os–Os pairs at 6.70 Å and in none at 6.95 Å. The real crystal's pattern can be another.", "With 4d and 5d ions we have set three insulators against measurements, whose sizes are uncertain by a factor of two or three. For SrRu₂O₆ and NaOsO₃ r²SCAN gave the measured easy axis, but a smaller size, by up to about five times, or fifteen with canting left out. For (NH₄)₂ReF₆, with rubidium standing in for its ammonium, it gave about twice the size that a powder's susceptibility suggests, and the other sign.", "The finest k-mesh has 108 points, with a smearing of 0.05 eV.", "The anisotropy is for 0 K, and includes the dipolar energy.", "The remaining notes are on the crystal's structure and ground state.", "Without a U, the gap in r²SCAN+rVV10 of a compound with moments on an open d shell can be several times too narrow.", "With spin–orbit coupling a gap in r²SCAN+rVV10 is usually too narrow, so it needn't be nearer the real one than the gap without.", "The magnetic orders were compared without spin–orbit coupling, which is strong on Os, and can change which is lowest.", "r²SCAN+rVV10 can choose the wrong magnetic order, or give one to a crystal that really has none."], "caution": "Some of these results are doubtful; see the notes after them.", "structure": {"cell": {"a": 6.951, "c": 9.116}, "sites": [["Rb", "4d", 0, 0.5, 0.25], ["Os", "2a", 0, 0, 0], ["Cl", "8h", 0.2396, 0.2396, 0], ["F", "4e", 0, 0, 0.2094]], "relaxed_in": "r²SCAN+rVV10", "starting_structure": "a calculated one, made by putting other elements into a structure from the Materials Project or the Crystallography Open Database and relaxing it with the learned potential PET-OMat"}, "values": {"anisotropy_constant_MJ_per_m3": -50.4, "anisotropy_energy_meV_per_magnetic_atom": -69, "easy_plane_at_right_angles_to": "c", "direction_is_clear_of_the_known_error": null}, "ground_state": {"method": "r²SCAN+rVV10", "program": "dft", "energy_above_hull_meV_per_atom": 7, "magnetic_order": "antiferromagnetic"}, "notes_on_the_results": {"notes": ["Its anisotropy is larger than any that has been measured without f electrons, so it is probably much too high.", "These values may be far off, even in sign, since it is an insulator whose Os has 3 of one spin's d orbitals, and 1 of the other's, over 80% full. In a 4d or 5d ion with four d electrons, spin–orbit coupling may really cancel the moment.", "The anisotropy is from self-consistent runs with spin–orbit coupling, since second variation fails for it. In r²SCAN, without the coupling, the spin moments within atomic spheres are Os ±0.95, F ±0.13 μB. Without spin–orbit coupling, and on a rough k-mesh, the gap is about 0.9 eV. With the coupling, the narrowest in the self-consistent runs is 0.64 eV.", "The spins come out lying in the plane at right angles to c. Along c they cost 69.33 meV per magnetic atom more, so K = −50.43 MJ/m³.", "No orbital moments are given, since they come from second variation, which fails for this crystal.", "The remaining notes are on the crystal's structure and ground state.", "By the formula's charges, its Os has four 5d electrons, and in an octahedron spin–orbit coupling usually leaves such an ion with no moment (J = 0). So the real crystal may well have no moments on Os, and no order of them. In our tests K₂OsBr₆ and Ba₂YIrO₆ kept their moments even with the coupling, though both are really non-magnetic (Warzanowski et al., doi:10.1103/PhysRevB.108.125120, 2023; and Hammerath et al., arXiv:1707.06027, 2017)."]}, "run_times": {"this_property": ["r²SCAN single point with force-theorem magnetic anisotropy, stopped by an error (18 atoms, 32 k-points, spin-polarised): 37 s on 16 vCPUs (Intel Xeon).", "r²SCAN single point (18 atoms, 32 k-points, spin-polarised): 40 s on 4 vCPUs (Intel Xeon).", "pymatgen, Ewald sums of magnetic dipoles: 1 s on 4 vCPUs (AMD EPYC).", "r²SCAN+SOC single point, 6 runs (18 atoms): from 89 s (32 k-points) to 10 min (108 k-points) on 16 vCPUs (Intel Xeon), summing to 21 min.", "Together these used 5.9 vCPU-hours."]}}